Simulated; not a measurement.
{"material": "amorphous Zr₆₁Y₃₉", "nominal_atomic_percent": {"Y": 39.0, "Zr": 61.0}, "how_its_cells_were_made": "The learned potential PET-MAD-S 1.6 cooled 6 melts of about 100 atoms (starting temperature 1800 to 2000 K) at 14 to 44 K/ps, with its pressure corrected to DFT's, to 45% of their starting temperature, and then to 300 K in a few ps. VASP, in r²SCAN at one k-point, without spin, then relaxed each glass's atoms and volume at 0 K. So fast a quench leaves more disorder than a real glass has, and the composition may really crystallise or unmix.", "cell": "Number 2 of 6. One cell's values scatter about the glass's.", "atoms_in_the_cell": {"Y": 40, "Zr": 62}, "structure": {"method": "A learned potential's quench, relaxed in r²SCAN by VASP.", "cubic_cell_side_angstrom": 13.99, "positions_angstrom": {"Y": [[1.34, 10.6, 6.6], [5.88, 7.18, 6.73], [6.33, 12.5, 13.61], [2.02, 12.15, 12.88], [3.92, 1.31, 4.7], [4.65, 10.58, 1.86], [1.51, 9.61, 2.98], [10.42, 8.38, 2.53], [2.48, 4.22, 8.24], [8.29, 10.96, 2.45], [12.94, 2.14, 11.77], [12.01, 13.46, 6.55], [3.66, 13.73, 1.55], [13.07, 9.64, 11.34], [8.4, 0.28, 1.77], [13.6, 6.87, 1.75], [12.3, 10.24, 7.86], [4.52, 9.88, 11.82], [1.55, 8.94, 13.58], [6.68, 7.75, 3.2], [2.65, 0.17, 7.73], [6.62, 10.09, 8.9], [1.66, 0.77, 10.76], [4.61, 4.64, 4.67], [5.24, 4.48, 12.56], [4.77, 13.0, 10.38], [12.71, 12.75, 12.6], [10.65, 3.77, 8.96], [0.38, 7.65, 8.86], [12.7, 11.18, 4.14], [12.82, 7.9, 4.97], [2.32, 7.11, 6.02], [8.19, 4.3, 6.43], [8.39, 6.46, 0.41], [7.12, 10.47, 5.63], [5.86, 2.2, 1.68], [2.89, 6.83, 10.94], [13.57, 5.06, 6.7], [11.47, 1.69, 0.61], [6.25, 13.84, 7.29]], "Zr": [[11.22, 0.19, 9.58], [9.67, 2.23, 11.55], [0.98, 2.58, 5.62], [13.92, 12.64, 9.16], [9.22, 1.21, 7.33], [4.27, 9.38, 4.84], [1.92, 3.87, 11.79], [8.21, 13.83, 10.1], [6.33, 7.47, 10.95], [2.08, 10.62, 9.85], [12.91, 3.98, 3.63], [12.81, 10.13, 0.93], [13.68, 1.8, 8.34], [0.09, 3.89, 0.59], [5.56, 5.25, 1.6], [5.48, 5.14, 9.27], [13.93, 6.3, 12.3], [4.28, 11.31, 7.23], [3.45, 7.03, 2.86], [10.89, 4.78, 1.56], [10.2, 10.18, 5.54], [11.08, 6.74, 7.3], [4.83, 7.83, 0.35], [8.34, 5.07, 11.38], [7.88, 11.03, 11.41], [9.9, 2.47, 3.65], [7.42, 2.77, 9.42], [7.87, 4.59, 3.19], [3.89, 8.53, 8.68], [0.46, 12.59, 1.92], [11.14, 12.59, 1.76], [9.39, 13.34, 4.64], [1.56, 4.88, 3.57], [10.05, 10.47, 13.64], [0.83, 13.64, 5.08], [8.38, 6.45, 8.79], [3.18, 12.1, 4.37], [3.13, 3.54, 1.43], [12.56, 0.79, 3.5], [8.77, 7.58, 5.71], [2.49, 5.94, 13.99], [4.51, 2.35, 10.2], [13.5, 4.63, 9.88], [6.91, 1.46, 12.42], [7.22, 9.19, 13.59], [9.54, 9.06, 8.44], [11.19, 4.78, 12.56], [11.44, 7.71, 13.4], [9.22, 12.19, 7.74], [10.44, 11.4, 10.5], [5.31, 2.85, 7.26], [1.37, 1.66, 2.84], [7.2, 1.65, 4.72], [10.53, 5.39, 4.54], [6.05, 12.92, 3.95], [9.48, 13.43, 12.79], [9.15, 8.27, 11.41], [11.7, 2.68, 6.0], [3.63, 1.66, 13.0], [11.34, 6.85, 10.19], [8.52, 3.37, 0.24], [0.75, 0.93, 0.11]]}}, "density": {"method": "The volume that VASP's r²SCAN gave after the learned potential's quench.", "known_error": "Against 31 measured amorphous metals it was 3% high on average, and its root-mean-square error in a change was 9%.", "g_per_cm3": 5.59}, "resistivity": {"method": "Calculated by the Kubo–Greenwood formula, in r²SCAN without spin, by our plane-wave PAW DFT code, at 500 eV on a shifted 3×3×3 mesh. The formula's delta function is broadened to a half-width of 0.1 eV at 1/e of its height. The conductivity is averaged over the axes. The structure is VASP's relaxed one, with no thermal motion, so the temperature enters only by the Fermi function. Spin–orbit coupling, localisation beyond the cell, and a real sample's impurities, voids and surfaces are left out.", "known_error": "It narrowly missed our bar on 93 measured amorphous metals with under 40% of Mn, Fe and Co. It was about 10% low on average, and the root-mean-square error of the logarithm was 26% (32% among films), against 53% for one constant. By a split made afterwards, the 71 that are based on transition metals give 21% against 28%, with 83% of clearly different pairs in the right order, where our bar is 85%. All ten that measure over 300 µΩ cm came out at 0.4 to 0.7 of that. Only one of the 93 held nitrogen, and none was a boride or phosphide of an early transition metal.", "cautions": ["Some of these results are doubtful; see the notes after them."], "at_300_k_microohm_cm": 186.0, "at_other_broadenings_microohm_cm": {"0.05 eV": 185.0, "0.2 eV": 183.0, "0.4 eV": 175.0}, "notes_on_the_results": {"cautions": ["In this cell, Bragg reflections are stronger than in most of our glasses, and such partial order can lower the resistivity.", "Among the checked alloys that were calculated at 100 to 200 µΩ cm, one constant did as well as this method (22%), so a small difference from another such alloy may not be real."]}}, "density_of_states": {"method": "Our sums over the same levels, in r²SCAN without spin, by our plane-wave PAW DFT code, each broadened by exp(−x²/s²) with s = 0.15 eV, and counting both spins.", "known_error": "It wasn't checked against measurements. A measured Sommerfeld coefficient is larger than the bare one, by the electrons' coupling to vibrations and spins.", "at_the_fermi_level_per_ev_and_atom": 1.2}, "run_times": ["r²SCAN ground state and Kubo–Greenwood sums in our DFT code (102 atoms): 444 s on 16 vCPUs (AMD EPYC)."]}